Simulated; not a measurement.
{"material": "V₃Si on AlAs(001)", "family": "semiconductors under one contact", "design": {"semiconductor": "AlAs", "face": "(001)", "contact": "V3Si"}, "name": "V₃Si on AlAs(001)", "semiconductor": "AlAs", "semiconductor_face": "(001)", "contact": "V3Si", "contact_structure": "A15", "contact_space_group": "Pm-3n", "spin": "none, so any magnetic order is left out", "terminating_element": null, "segregated_element": null, "method": "Periodic cells of alternating semiconductor and contact, each with two interfaces and its own orientation of the contact, which takes the strain. The learned potential PET-MAD chose each cell's endings and arrangement. Our DFT code then relaxed all but the semiconductor's middle in r²SCAN (PAW, 480 eV). A barrier joins r²SCAN's Fermi level to the bulk's HSE06 band edges through the electrostatic potential in that middle, with spin–orbit coupling in the valence edge. It and the interface energy are means of the cell's two interfaces. The interface energy is against the bulk semiconductor and the strained contact, whose strain energy is the learned potential's, at the chemical potentials given, which are in the middle of any range that is left free, and against the pure element for any added atoms. That with no reservoir has each cell at the potentials that favour it least, of those that the two crystals allow. A relaxation has settled once its forces are under 0.12 eV/Å and the next step promises under 0.03 eV, or once they are under 0.35 eV/Å and two steps have gained under 0.03 eV.", "check_against_measurements": {"summary": "The calculated electron barriers were compared with 84 published values, for cleanly laid metals and a few silicides on 16 semiconductors, and their difference between two semiconductors under one contact was 0.42 eV off (root mean square), or 0.38 eV without two partly finished cases. Diamond, SiC, GaN and ZnO were then set aside, as their barriers had been 0.6 to 1.2 eV off in separate checks of changing the contact, and on the other eleven it was 0.30 eV off, against 0.58 eV for predicting none, with barriers that were 0.16 eV too low on average, and nearly 0.4 eV on ZnS, ZnTe and CdTe. The difference between two contacts on one III–V crystal was worse than predicting none, and so was that between two nitrides or other such compounds on Si or Ge. On Ge, counting a later comparison, six of the seven contacts that were calculated under 0.35 eV measure 0.49 to 0.60. The ordered alloys, InAs, GaSb, AlSb, AlP, BP, BAs, BeTe, CdSe, the polar faces of CdS, compound contacts on any of these but Si and Ge, hole barriers, interface energies and the effect of changing the face are unchecked.", "properties": {"electron barrier": {"bar": "missed, with an error in a change of 0.42 eV, against a bar of 0.40 and 1.50 for predicting no change, once two partly finished cases are counted", "least_change_taken_as_resolved": "0.45 eV"}}, "failed": {"a barrier's change between two contacts on one III–V crystal": "an error in a change of 0.22 eV, against a bar of 0.40 and 0.17 for predicting no change", "a barrier's change between two nitrides or other such compounds on Si or Ge": "an error in a change of 0.36 eV, against a bar of 0.40 and 0.26 for predicting no change"}}, "notes": ["with one cell, the barrier is that of the arrangement found, and another search could give a different one", "arsenic's chemical potential is against its layers as r²SCAN relaxed them, which lie much further apart than in grey arsenic", "every interface is clean and at 0 K; the search lets the outer 3 to 4 Å of each crystal mix, which for a reactive metal can take up most or all of the contact, as that may be only 11 Å thick", "the search is short and can miss the lowest arrangement, and the barriers have no image lowering or band bending", "the k-mesh is shifted to leave out the zone's centre, so states at a band's very edge aren't sampled; a negative barrier means that the Fermi level lies in the band, and its size is rough", "VASP supplied the band edges' small steps from the k-mesh to the true extrema, and the spin–orbit shift"], "caution": "Some of these results are doubtful; see the notes after them.", "electron_barrier_eV": 0.86, "hole_barrier_eV": 1.14, "hse06_band_gap_eV": 1.99, "interface_energy_J_per_m2": 0.92, "interface_energy_with_no_reservoir_J_per_m2": 1.79, "values_are": "means over the cells", "cells_without_a_result": 0, "barrier_standard_error_eV": 0.21, "barrier_standard_error_is": "from the difference between a cell's two interfaces", "chemical_potentials_against_the_elements_eV": {"Al": -0.63, "As": -0.63, "V": -0.34, "Si": -1.01}, "cells": [{"contact_face": "(110)", "contact_strains_percent": [5.1, -0.9], "area_angstrom2": 96.7, "formula": "Al48As55Si18V72", "electron_barrier_eV": 0.86, "hole_barrier_eV": 1.14, "interface_energy_J_per_m2": 0.92, "rough_electron_barriers_at_the_semiconductors_upper_and_lower_faces_from_the_field_in_its_middle_eV": [0.65, 1.06], "k_mesh": [4, 2, 1], "largest_force_eV_per_angstrom": 0.062, "relaxation_settled": true, "thickest_mixed_layer_angstrom": 0.0, "contact_atoms": 90, "contact_atoms_over_3.6_angstrom_from_the_semiconductors": 54, "structure_from_the_learned_potential": {"lattice_angstrom": [[8.028, 0.0, 0.0], [0.0, 12.041, 0.0], [-0.196, -1.811, 36.141]], "species": ["V", "V", "V", "V", "V", "V", "Si", "Si", "Si", "Si", "Si", "Si", "V", "V", "V", "V", "V", "V", "V", "V", "V", "V", "V", "V", "V", "V", "V", "V", "V", "V", "As", "As", "As", "As", "As", "As", "As", "Al", "Al", "Al", "Al", "Al", "Al", "As", "As", "As", "As", "As", "As", "Al", "Al", "Al", "Al", "Al", "Al", "As", "As", "As", "As", "As", "As", "Al", "Al", "Al", "Al", "Al", "Al", "As", "As", "As", "As", "As", "As", "Al", "Al", "Al", "Al", "Al", "Al", "As", "As", "As", "As", "As", "As", "Al", "Al", "Al", "Al", "Al", "Al", "As", "As", "As", "As", "As", "As", "Al", "Al", "Al", "Al", "Al", "Al", "As", "As", "As", "As", "As", "As", "Al", "Al", "Al", "Al", "Al", "Al", "As", "As", "As", "As", "As", "As", "Al", "Al", "Al", "Al", "Al", "Al", "As", "As", "As", "As", "As", "As", "V", "V", "V", "V", "V", "V", "V", "V", "V", "V", "V", "V", "V", "V", "V", "V", "V", "V", "Si", "Si", "Si", "Si", "Si", "Si", "V", "V", "V", "V", "V", "V", "V", "V", "V", "V", "V", "V", "V", "V", "V", "V", "V", "V", "Si", "Si", "Si", "Si", "Si", "Si", "V", "V", "V", "V", "V", "V", "V", "V", "V", "V", "V", "V"], "cartesian_positions_angstrom": [[4.242, 4.306, -15.788], [4.206, 7.35, -15.799], [1.544, 8.35, -15.792], [1.519, 11.362, -15.756], [6.88, 3.315, -15.759], [6.885, 0.3, -15.744], [2.204, 5.839, -15.041], [6.236, 5.817, -15.012], [7.54, 9.859, -14.981], [0.854, 1.794, -14.954], [3.53, 9.839, -14.953], [4.9, 1.814, -14.916], [0.132, 7.318, -14.275], [2.828, 3.292, -14.255], [0.288, 4.33, -14.247], [2.95, 0.341, -14.219], [5.452, 11.303, -14.196], [5.616, 8.377, -14.202], [4.22, 5.837, -13.489], [2.865, 7.825, -13.466], [0.164, 11.839, -13.415], [5.581, 3.83, -13.424], [1.511, 9.812, -13.373], [6.89, 1.825, -13.198], [1.652, 5.493, -12.556], [1.527, 2.221, -12.51], [6.946, 9.369, -12.517], [6.804, 6.331, -12.505], [4.12, 10.177, -12.326], [4.214, 1.484, -12.31], [2.216, 11.82, -11.94], [3.507, 3.931, -11.932], [0.806, 7.804, -11.907], [6.124, 11.731, -11.882], [4.852, 7.774, -11.889], [7.642, 4.092, -11.867], [7.967, 1.964, -10.741], [2.678, 10.041, -9.984], [1.981, 5.893, -10.02], [6.072, 6.119, -10.012], [5.54, 1.924, -9.957], [2.562, 1.935, -9.942], [5.438, 10.094, -9.888], [2.104, 7.995, -8.634], [5.884, 4.056, -8.603], [2.06, 11.978, -8.516], [6.06, 8.097, -8.525], [2.019, 3.949, -8.49], [5.961, 12.036, -8.438], [7.954, 3.983, -7.172], [0.076, 8.062, -7.148], [0.011, 12.023, -7.136], [4.049, 8.014, -7.098], [3.986, 4.052, -7.056], [3.993, 12.03, -7.007], [4.01, 2.029, -5.654], [4.014, 6.041, -5.652], [4.01, 10.004, -5.651], [8.017, 1.999, -5.707], [8.03, 6.015, -5.739], [8.045, 10.035, -5.689], [6.021, 10.034, -4.257], [6.021, 2.007, -4.257], [6.021, 6.021, -4.257], [2.007, 10.034, -4.257], [2.007, 2.007, -4.257], [2.007, 6.021, -4.257], [6.021, 0.0, -2.838], [6.021, 4.014, -2.838], [6.021, 8.028, -2.838], [2.007, 12.041, -2.838], [2.007, 4.014, -2.838], [2.007, 8.028, -2.838], [0.0, 8.028, -1.419], [0.0, 0.0, -1.419], [0.0, 4.014, -1.419], [4.014, 8.028, -1.419], [4.014, 0.0, -1.419], [4.014, 4.014, -1.419], [0.0, 10.034, 0.0], [0.0, 2.007, 0.0], [0.0, 6.021, 0.0], [4.014, 10.034, 0.0], [4.014, 2.007, 0.0], [4.014, 6.021, 0.0], [2.007, 6.021, 1.419], [2.007, 10.034, 1.419], [2.007, 2.007, 1.419], [6.021, 6.021, 1.419], [6.021, 10.034, 1.419], [6.021, 2.007, 1.419], [2.007, 8.028, 2.838], [2.007, 0.0, 2.838], [2.007, 4.014, 2.838], [6.021, 8.028, 2.838], [6.021, 0.0, 2.838], [6.021, 4.014, 2.838], [4.014, 4.014, 4.257], [4.014, 8.028, 4.257], [4.014, 0.0, 4.257], [8.028, 4.014, 4.257], [8.028, 8.028, 4.257], [8.028, 0.0, 4.257], [4.05, 6.005, 5.685], [4.015, 10.034, 5.661], [3.981, 2.022, 5.684], [8.084, 6.028, 5.709], [8.027, 10.034, 5.704], [7.973, 1.999, 5.708], [1.97, 1.998, 7.085], [6.059, 6.033, 7.087], [2.033, 10.019, 7.09], [5.994, 10.055, 7.095], [2.078, 6.055, 7.133], [5.953, 1.973, 7.133], [1.834, 12.036, 8.488], [6.199, 8.035, 8.492], [1.936, 4.014, 8.551], [2.383, 8.043, 8.562], [6.087, 4.015, 8.55], [5.644, 12.03, 8.566], [7.75, 11.949, 9.76], [0.283, 8.13, 9.765], [4.011, 4.011, 9.827], [8.024, 4.012, 10.155], [4.451, 8.324, 10.226], [3.569, 11.736, 10.234], [7.425, 1.904, 11.462], [3.355, 2.035, 11.466], [4.669, 5.998, 11.465], [0.596, 6.128, 11.46], [6.161, 10.068, 11.517], [1.854, 10.005, 11.516], [5.309, 0.435, 12.122], [2.711, 7.596, 12.117], [5.477, 3.557, 12.131], [2.544, 4.479, 12.134], [0.098, 11.618, 12.26], [7.915, 8.455, 12.263], [4.01, 10.036, 12.944], [-0.004, 4.014, 12.959], [2.676, 12.018, 13.037], [5.341, 8.052, 13.036], [1.363, 1.999, 13.117], [6.661, 6.032, 13.118], [4.098, 2.553, 13.791], [3.922, 5.48, 13.789], [6.618, 1.471, 13.817], [1.399, 6.562, 13.816], [6.731, 10.576, 13.895], [1.284, 9.5, 13.894], [4.674, -0.001, 14.613], [3.343, 8.033, 14.609], [6.021, 4.018, 14.608], [1.997, 4.012, 14.608], [0.676, 0.021, 14.678], [7.34, 8.011, 14.679], [5.319, 9.547, 15.416], [2.699, 10.529, 15.413], [2.679, 1.525, 15.419], [5.34, 6.507, 15.416], [8.012, 5.521, 15.419], [0.006, 2.51, 15.423], [2.67, 6.016, 16.221], [5.357, 2.015, 16.227], [-0.002, 10.038, 16.261], [4.011, 4.014, 16.27], [6.673, 0.002, 16.303], [1.348, 8.031, 16.295], [4.019, 8.521, 17.1], [6.694, 4.505, 17.09], [1.349, 0.492, 17.117], [6.673, 7.543, 17.117], [1.33, 3.524, 17.093], [4.006, 11.56, 17.106], [0.668, 6.028, 17.88], [3.35, 2.005, 17.884], [6.016, 10.036, 17.908], [4.678, 6.025, 17.88], [7.352, 2.0, 17.893], [2.008, 10.044, 17.902], [2.668, 7.548, 18.677], [5.341, 3.532, 18.66], [-0.013, 11.552, 18.698], [2.687, 4.505, 18.65], [5.36, 0.485, 18.703], [0.011, 8.526, 18.684], [-0.002, 4.014, 19.466], [2.69, 0.0, 19.51], [5.342, 8.033, 19.504], [1.335, 1.994, 19.531], [4.013, 10.042, 19.567], [6.69, 6.033, 19.529]]}, "structure_relaxed_in_r2scan": {"lattice_angstrom": [[8.028, 0.0, 0.0], [0.0, 12.041, 0.0], [-0.198, -1.806, 36.13]], "species": ["V", "V", "V", "V", "V", "V", "Si", "Si", "Si", "Si", "Si", "Si", "V", "V", "V", "V", "V", "V", "V", "V", "V", "V", "V", "V", "V", "V", "V", "V", "V", "V", "As", "As", "As", "As", "As", "As", "As", "Al", "Al", "Al", "Al", "Al", "Al", "As", "As", "As", "As", "As", "As", "Al", "Al", "Al", "Al", "Al", "Al", "As", "As", "As", "As", "As", "As", "Al", "Al", "Al", "Al", "Al", "Al", "As", "As", "As", "As", "As", "As", "Al", "Al", "Al", "Al", "Al", "Al", "As", "As", "As", "As", "As", "As", "Al", "Al", "Al", "Al", "Al", "Al", "As", "As", "As", "As", "As", "As", "Al", "Al", "Al", "Al", "Al", "Al", "As", "As", "As", "As", "As", "As", "Al", "Al", "Al", "Al", "Al", "Al", "As", "As", "As", "As", "As", "As", "Al", "Al", "Al", "Al", "Al", "Al", "As", "As", "As", "As", "As", "As", "V", "V", "V", "V", "V", "V", "V", "V", "V", "V", "V", "V", "V", "V", "V", "V", "V", "V", "Si", "Si", "Si", "Si", "Si", "Si", "V", "V", "V", "V", "V", "V", "V", "V", "V", "V", "V", "V", "V", "V", "V", "V", "V", "V", "Si", "Si", "Si", "Si", "Si", "Si", "V", "V", "V", "V", "V", "V", "V", "V", "V", "V", "V", "V"], "cartesian_positions_angstrom": [[4.245, 4.317, -15.791], [4.199, 7.337, -15.798], [1.561, 8.332, -15.789], [1.512, 11.328, -15.776], [6.87, 3.303, -15.752], [6.9, 0.312, -15.748], [2.197, 5.832, -15.041], [6.245, 5.81, -15.018], [7.527, 9.845, -15.016], [0.877, 1.782, -14.993], [3.534, 9.82, -14.978], [4.887, 1.818, -14.944], [0.133, 7.328, -14.274], [2.824, 3.317, -14.262], [0.297, 4.29, -14.231], [2.96, 0.306, -14.22], [5.44, 11.308, -14.206], [5.61, 8.362, -14.216], [4.225, 5.834, -13.473], [2.86, 7.817, -13.465], [0.167, 11.819, -13.477], [5.568, 3.816, -13.418], [1.499, 9.802, -13.383], [6.917, 1.833, -13.221], [1.677, 5.538, -12.544], [1.518, 2.219, -12.545], [6.96, 9.36, -12.529], [6.766, 6.308, -12.505], [4.082, 10.178, -12.322], [4.24, 1.474, -12.286], [2.218, 11.84, -11.954], [3.486, 3.899, -11.944], [0.768, 7.799, -11.895], [6.126, 11.714, -11.924], [4.864, 7.805, -11.893], [7.662, 4.124, -11.862], [7.982, 2.044, -10.708], [2.677, 10.069, -9.983], [1.996, 5.929, -10.004], [6.116, 6.088, -10.009], [5.545, 1.913, -9.951], [2.571, 1.921, -9.956], [5.421, 10.105, -9.91], [2.092, 8.019, -8.627], [5.884, 4.038, -8.588], [2.059, 11.988, -8.5], [6.064, 8.087, -8.55], [2.029, 3.956, -8.508], [5.964, 12.026, -8.429], [7.967, 3.984, -7.175], [0.066, 8.052, -7.147], [0.006, 12.022, -7.122], [4.052, 8.018, -7.108], [3.983, 4.064, -7.053], [3.998, 12.036, -7.0], [4.009, 2.039, -5.647], [4.015, 6.05, -5.649], [4.012, 10.004, -5.648], [8.019, 2.003, -5.702], [8.029, 6.012, -5.733], [8.041, 10.027, -5.683], [6.021, 10.034, -4.257], [6.021, 2.007, -4.257], [6.021, 6.021, -4.257], [2.007, 10.034, -4.257], [2.007, 2.007, -4.257], [2.007, 6.021, -4.257], [6.021, 0.0, -2.838], [6.021, 4.014, -2.838], [6.021, 8.028, -2.838], [2.007, 12.041, -2.838], [2.007, 4.014, -2.838], [2.007, 8.028, -2.838], [0.0, 8.028, -1.419], [0.0, 0.0, -1.419], [0.0, 4.014, -1.419], [4.014, 8.028, -1.419], [4.014, 0.0, -1.419], [4.014, 4.014, -1.419], [0.0, 10.034, 0.0], [0.0, 2.007, 0.0], [0.0, 6.021, 0.0], [4.014, 10.034, 0.0], [4.014, 2.007, 0.0], [4.014, 6.021, 0.0], [2.007, 6.021, 1.419], [2.007, 10.034, 1.419], [2.007, 2.007, 1.419], [6.021, 6.021, 1.419], [6.021, 10.034, 1.419], [6.021, 2.007, 1.419], [2.007, 8.028, 2.838], [2.007, 0.0, 2.838], [2.007, 4.014, 2.838], [6.021, 8.028, 2.838], [6.021, 0.0, 2.838], [6.021, 4.014, 2.838], [4.014, 4.014, 4.257], [4.014, 8.028, 4.257], [4.014, 0.0, 4.257], [8.028, 4.014, 4.257], [8.028, 8.028, 4.257], [8.028, 0.0, 4.257], [4.031, 5.999, 5.679], [4.014, 10.035, 5.655], [3.996, 2.029, 5.68], [8.067, 6.025, 5.701], [8.028, 10.035, 5.698], [7.986, 2.003, 5.701], [1.989, 2.024, 7.09], [6.037, 6.003, 7.09], [2.036, 10.012, 7.097], [5.992, 10.057, 7.097], [2.057, 6.058, 7.138], [5.97, 1.968, 7.139], [1.877, 12.05, 8.47], [6.15, 8.018, 8.469], [1.907, 4.028, 8.576], [2.358, 8.043, 8.577], [6.117, 3.999, 8.577], [5.67, 12.025, 8.578], [7.795, 11.981, 9.755], [0.233, 8.087, 9.753], [4.012, 4.014, 9.793], [8.025, 4.014, 10.238], [4.495, 8.305, 10.269], [3.532, 11.761, 10.27], [7.423, 1.883, 11.472], [3.398, 2.064, 11.478], [4.624, 5.962, 11.477], [0.601, 6.145, 11.47], [6.154, 10.049, 11.483], [1.87, 10.021, 11.481], [5.317, 0.426, 12.102], [2.707, 7.602, 12.099], [5.524, 3.539, 12.1], [2.499, 4.487, 12.099], [0.099, 11.608, 12.257], [7.925, 8.461, 12.254], [4.012, 10.034, 12.979], [-0.001, 4.014, 12.993], [2.685, 12.026, 13.059], [5.338, 8.042, 13.057], [1.368, 2.01, 13.13], [6.656, 6.018, 13.128], [4.098, 2.536, 13.808], [3.928, 5.488, 13.808], [6.624, 1.493, 13.827], [1.4, 6.535, 13.825], [6.736, 10.55, 13.872], [1.288, 9.52, 13.871], [4.697, -0.004, 14.625], [3.327, 8.031, 14.621], [6.007, 4.024, 14.63], [2.018, 4.003, 14.631], [0.672, 0.013, 14.678], [7.352, 8.015, 14.674], [5.308, 9.527, 15.404], [2.713, 10.544, 15.403], [2.676, 1.499, 15.411], [5.349, 6.526, 15.408], [8.002, 5.521, 15.412], [0.022, 2.506, 15.415], [2.668, 6.007, 16.2], [5.362, 2.018, 16.207], [-0.004, 10.037, 16.226], [4.014, 4.012, 16.285], [6.68, 0.002, 16.312], [1.344, 8.028, 16.303], [4.026, 8.502, 17.11], [6.7, 4.499, 17.107], [1.347, 0.486, 17.121], [6.681, 7.542, 17.114], [1.324, 3.526, 17.108], [4.002, 11.566, 17.117], [0.666, 6.028, 17.875], [3.351, 2.007, 17.873], [6.017, 10.035, 17.89], [4.681, 6.018, 17.87], [7.358, 1.998, 17.887], [2.005, 10.039, 17.881], [2.661, 7.549, 18.638], [5.344, 3.532, 18.643], [-0.016, 11.552, 18.664], [2.688, 4.494, 18.631], [5.373, 0.48, 18.665], [0.004, 8.524, 18.652], [0.001, 4.012, 19.441], [2.686, -0.011, 19.461], [5.332, 8.038, 19.465], [1.342, 1.992, 19.54], [4.01, 10.039, 19.577], [6.687, 6.034, 19.538]]}}], "notes_on_the_results": {"notes": ["in cell 1 the two interfaces together are rich in the semiconductor's anions, as the search could choose among a face's endings and add atoms; a real contact with fewer to draw on could have another barrier", "the search could add or remove atoms at the chemical potentials given, as if from a reservoir, and the interface energy includes what that gained; had the two crystals been their only source, with pure elements left over, the same cells would give 1.79 J/m², or less if those elements reacted in turn"]}, "run_times": ["structure search with the learned potential PET-MAD, 2 runs (189 to 193 atoms): 929 to 943 s each on 16 vCPUs (AMD EPYC).", "r²SCAN relaxation in our DFT code (193 atoms): 379 s on 16 vCPUs (AMD EPYC).", "r²SCAN single point in our DFT code (193 atoms): 1,359 s on 16 vCPUs (AMD EPYC)."]}